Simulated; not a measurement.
{"material": "amorphous SiO₂/largely crystalline HfO₂ with an oxide layer of Eu, at 3.6×10¹⁴ cations/cm²", "family": "thinner and thicker dipole layers between amorphous silica and largely crystalline hafnia", "design": {"dopant": "Eu", "codopant": null, "share": 50, "cations": 4}, "added_cations_1e14_per_cm2": {"Eu": 3.63}, "method": "Learned potentials made this structure. NEP89 quenched the two films, and PET-MAD relaxed them, and then, with every mass set to 25 u, melted the middle of the stack at 5000 K, held it at 3200 K for 4.5 ps, cooled it to 1400 K in 9 ps and then to 100 K, and relaxed it. r²SCAN in VASP at 420 eV (PAW, Γ point, dipole correction) then relaxed it for up to 12 steps, towards 0.12 eV/Å. Atoms tagged 0 stayed where the potentials put them, and those tagged 2 moved as one body. A threshold shift is the vacuum step of a blank, which is the same stack with a layer of HfO₂, less this stack's. The learned potential is poor for open 4f shells, so it melted Y in place of Eu, and only the DFT relaxation tells the two apart. There Eu is trivalent, with its 4f electrons held in the core, so their levels are left out of the gap. Our DFT code has no PAW file of Eu, Gd or Yb with 4f in the core, so VASP calculated these cells. The undoped ones are our DFT code's. The blank's layer has as many cations as this one. What HSE06 adds to the blank is taken from a blank with eight. No cell was tested for whether bonds still join the silica to the hafnia.", "check_against_measurements": "At this dose the method failed its check. With La, Al and Y, mean shifts from the blank were 0.165 V off, where predicting no shift gives 0.166, though the three came out in the measured order. From the stack with no layer, which wasn't the check's zero, they were 0.05 V off. The measured values were interpolated or scaled from other doses, and the other elements and quantities are unchecked at this one. No measured shift was compared for Eu.", "limits": "There is no silicon channel, gate metal or fixed charge, and the layer was put at the interface by hand. The potentials have no explicit long-range electrostatics. PET-MAD's energies favour large dipoles more than r²SCAN's do, so it probably exaggerates differences between layers. The slab's free faces can set its gap. The melt's height is fixed by an assumed volume for each oxide, which the added thickness mostly repeats.", "note": "This is one small glass. Its step scatters from glass to glass by 0.6 to 1.2 V, depending on the layer, so only the mean of many is a prediction. A state's shares are of its weight inside VASP's PAW spheres, and another division would give other shares.", "zero_of_the_shifts": "The blank only adds HfO₂ to HfO₂, which should shift nothing, yet its vacuum step lies 0.21 ± 0.05 V from that of the stack with no layer, for an unknown cause. So the zero of these shifts is unsure by about that much, and those from the blank were mostly more negative than the measured ones.", "threshold_shift_of_all_cells_V": {"mean": -0.26, "standard_error": 0.078, "cells": 127, "mean_from_the_stack_with_no_layer": -0.049}, "r2SCAN": {"vacuum_step_hafnia_less_silica_eV": -3.273, "slab_gap_eV": 2.51, "highest_filled_state_shares": {"Si": 0.02, "O": 0.96, "Hf": 0.0, "Eu": 0.02}, "lowest_empty_state_shares": {"Si": 0.0, "O": 0.14, "Hf": 0.86, "Eu": 0.0}, "threshold_shift_V": 1.829, "largest_force_left_eV_per_angstrom": 0.071, "dopants": {"Eu": {"effective_coordination_number": 4.83, "oxygen_bond_angstrom": 2.267, "share_of_its_oxygens_on_Si": 0.4, "share_of_its_oxygens_on_Hf": 0.6}}, "Si_O_Si_bridges": 43, "oxygens_on_one_Si": 10, "O_O_bonds": 0}, "structure_from_the_learned_potentials": {"cell_angstrom": [10.5, 10.5, 28.0], "elements": "Si O O O O O O Si O Si O O Si O Si Si O O O O O O O Si O Si Si Si O Si O O Si O Si O O O Si Si O O O O O O Si Si O O O O O O Si Si O O O O O Si Si O O O O Si O Si O Si Hf O O Hf O O Hf Hf Hf O O Hf O O Hf O O O O O O Hf Hf O O Hf O O O O O O O O Hf O O Hf O O Hf Hf O O Hf O O O O O O Hf O Hf O O O Hf O O O Hf Hf Hf Hf O O O O O Hf Hf Eu Eu O Eu O Eu O O O O", "tags": "1110101010101110100110010101011000111110100101100001110011010011010000012111122211122211212122121112111211122212212212112221211112122121212122221111111111", "positions_angstrom": [[7.696, 3.05, 13.763], [2.51, 10.401, 11.102], [0.549, 5.278, 13.709], [4.388, 4.452, 6.202], [0.045, 1.112, 11.989], [7.135, 4.186, 6.135], [3.063, 2.259, 12.327], [8.097, 5.47, 6.51], [8.342, 1.816, 14.64], [2.338, 1.19, 5.946], [6.513, 1.694, 9.873], [5.652, 2.505, 7.579], [5.608, 7.428, 9.791], [7.056, 6.678, 9.926], [9.743, 5.25, 14.66], [0.326, 8.301, 8.571], [8.638, 8.088, 12.216], [5.387, 7.601, 8.18], [7.51, 8.94, 7.113], [5.619, 8.843, 10.586], [2.349, 5.352, 11.736], [2.685, 3.723, 7.914], [7.8, 0.941, 7.704], [0.018, 2.282, 10.918], [9.202, 10.196, 5.558], [7.652, 2.568, 10.656], [0.176, 9.542, 5.889], [0.783, 5.133, 12.082], [9.549, 5.746, 5.809], [3.45, 1.213, 11.171], [10.413, 6.241, 11.279], [5.148, 8.707, 5.918], [6.307, 1.23, 8.351], [0.181, 9.492, 7.503], [1.95, 8.914, 11.037], [8.506, 4.466, 13.917], [9.611, 8.147, 9.631], [4.439, 6.47, 10.383], [7.317, 5.246, 9.225], [5.132, 10.328, 6.174], [9.893, 4.474, 16.09], [1.743, 5.409, 5.974], [5.978, 4.854, 8.416], [0.183, 3.717, 11.661], [0.517, 6.892, 7.781], [3.504, 1.858, 9.662], [3.597, 6.415, 11.783], [0.481, 6.482, 6.207], [0.49, 7.967, 5.421], [2.345, 2.781, 5.489], [3.814, 0.568, 5.629], [5.665, 9.23, 13.283], [1.68, 8.518, 9.476], [9.091, 2.143, 10.136], [2.765, 4.144, 6.344], [6.256, 7.944, 6.849], [7.519, 4.154, 10.363], [7.419, 10.466, 11.772], [8.501, 5.274, 8.086], [4.891, 0.662, 11.779], [6.557, 0.323, 5.511], [7.849, 10.387, 6.442], [5.956, 9.883, 11.802], [0.479, 8.81, 11.761], [1.267, 0.123, 5.317], [1.026, 2.379, 9.648], [5.297, 0.058, 7.8], [2.272, 2.344, 8.659], [1.971, 1.234, 7.53], [5.749, 4.013, 7.025], [7.004, 6.656, 6.23], [9.791, 7.727, 11.22], [9.91, 2.21, 22.248], [6.691, 9.817, 16.658], [7.058, 2.221, 16.961], [0.499, 5.73, 18.529], [9.634, 1.875, 17.33], [3.512, 3.959, 22.675], [2.07, 7.458, 21.153], [4.661, 5.707, 22.241], [3.127, 4.137, 17.153], [7.102, 5.199, 16.839], [1.59, 9.037, 16.892], [9.908, 5.71, 22.257], [5.91, 5.708, 20.656], [5.952, 0.457, 22.622], [0.674, 2.345, 18.529], [1.883, 4.023, 19.013], [8.761, 7.461, 22.683], [4.36, 5.994, 17.325], [8.764, 0.466, 22.683], [1.396, 0.412, 18.906], [8.762, 3.958, 22.678], [4.659, 9.205, 22.247], [0.366, 9.02, 18.482], [0.66, 9.203, 20.671], [8.786, 9.61, 15.019], [8.462, 3.733, 17.28], [9.388, 6.776, 15.07], [0.703, 3.961, 22.621], [6.736, 7.492, 18.844], [9.79, 7.214, 17.953], [3.788, 7.644, 15.162], [3.188, 9.206, 20.859], [1.772, 7.421, 18.998], [4.22, 0.365, 15.304], [2.902, 7.438, 16.888], [8.44, 2.211, 20.859], [0.704, 0.46, 22.621], [7.326, 7.46, 21.15], [9.848, 4.053, 18.724], [3.512, 7.458, 22.674], [9.911, 9.209, 22.258], [5.989, 5.581, 18.434], [8.439, 9.212, 20.872], [3.184, 5.708, 20.858], [8.318, 0.637, 16.33], [0.667, 2.209, 20.666], [4.614, 0.649, 18.517], [4.268, 8.812, 17.52], [0.658, 5.712, 20.669], [3.191, 2.207, 20.865], [5.953, 3.964, 22.622], [5.92, 2.14, 18.611], [3.513, 0.456, 22.678], [5.917, 9.402, 18.524], [2.116, 2.334, 17.084], [6.184, 3.435, 14.227], [4.573, 6.011, 12.993], [7.326, 0.461, 21.155], [4.697, 3.73, 18.355], [8.438, 5.711, 20.868], [5.952, 7.454, 22.617], [8.43, 8.017, 16.184], [7.323, 3.961, 21.15], [5.243, 9.031, 15.132], [4.659, 2.208, 22.254], [7.145, 0.466, 19.088], [5.913, 2.214, 20.671], [7.183, 3.918, 19.054], [0.702, 7.46, 22.631], [5.913, 9.204, 20.664], [2.074, 3.958, 21.149], [2.076, 0.457, 21.15], [4.352, 2.195, 13.974], [9.2, 10.142, 12.804], [3.856, 3.92, 15.363], [5.435, 5.552, 14.829], [2.926, 7.915, 11.855], [2.997, 0.286, 17.125], [6.594, 7.501, 15.512], [9.248, 9.649, 17.53], [1.776, 5.7, 16.938], [7.551, 2.521, 12.262]]}, "structure_after_r2SCAN": {"cell_angstrom": [10.5, 10.5, 28.0], "elements": "Si O O O O O O Si O Si O O Si O Si Si O O O O O O O Si O Si Si Si O Si O O Si O Si O O O Si Si O O O O O O Si Si O O O O O O Si Si O O O O O Si Si O O O O Si O Si O Si Hf O O Hf O O Hf Hf Hf O O Hf O O Hf O O O O O O Hf Hf O O Hf O O O O O O O O Hf O O Hf O O Hf Hf O O Hf O O O O O O Hf O Hf O O O Hf O O O Hf Hf Hf Hf O O O O O Hf Hf Eu Eu O Eu O Eu O O O O", "tags": "1110101010101110100110010101011000111110100101100001110011010011010000012111122211122211212122121112111211122212212212112221211112122121212122221111111111", "positions_angstrom": [[7.652, 3.152, 13.732], [2.46, 10.405, 11.106], [0.475, 5.352, 13.728], [4.388, 4.452, 6.202], [0.143, 1.12, 12.053], [7.135, 4.186, 6.135], [2.992, 2.315, 12.185], [8.097, 5.47, 6.51], [8.278, 1.983, 14.693], [2.338, 1.19, 5.946], [6.526, 1.71, 9.87], [5.652, 2.505, 7.579], [5.563, 7.402, 9.774], [7.002, 6.642, 9.972], [9.651, 5.396, 14.656], [0.326, 8.301, 8.571], [8.573, 8.078, 12.185], [5.387, 7.601, 8.18], [7.51, 8.94, 7.113], [5.551, 8.819, 10.578], [2.256, 5.372, 11.711], [2.685, 3.723, 7.914], [7.8, 0.941, 7.704], [0.06, 2.276, 10.968], [9.202, 10.196, 5.558], [7.678, 2.554, 10.646], [0.176, 9.542, 5.889], [0.703, 5.149, 12.09], [9.549, 5.746, 5.809], [3.406, 1.207, 11.096], [10.312, 6.215, 11.267], [5.148, 8.707, 5.918], [6.307, 1.23, 8.351], [0.181, 9.492, 7.503], [1.907, 8.918, 11.031], [8.459, 4.561, 13.913], [9.592, 8.158, 9.617], [4.34, 6.47, 10.304], [7.319, 5.238, 9.224], [5.132, 10.328, 6.174], [9.73, 4.714, 16.167], [1.743, 5.409, 5.974], [5.978, 4.854, 8.416], [0.133, 3.706, 11.741], [0.517, 6.892, 7.781], [3.525, 1.809, 9.594], [3.512, 6.419, 11.702], [0.481, 6.482, 6.207], [0.49, 7.967, 5.421], [2.345, 2.781, 5.489], [3.814, 0.568, 5.629], [5.609, 9.274, 13.233], [1.671, 8.514, 9.478], [9.128, 2.07, 10.207], [2.765, 4.144, 6.344], [6.256, 7.944, 6.849], [7.58, 4.136, 10.343], [7.362, 10.489, 11.696], [8.501, 5.274, 8.086], [4.841, 0.68, 11.73], [6.557, 0.323, 5.511], [7.849, 10.387, 6.442], [5.904, 9.894, 11.739], [0.436, 8.777, 11.754], [1.267, 0.123, 5.317], [1.062, 2.423, 9.699], [5.297, 0.058, 7.8], [2.272, 2.344, 8.659], [1.971, 1.234, 7.53], [5.749, 4.013, 7.025], [7.004, 6.656, 6.23], [9.73, 7.715, 11.192], [9.568, 2.306, 22.082], [6.44, 9.918, 16.553], [6.785, 2.309, 16.848], [0.213, 5.79, 18.3], [9.358, 1.976, 17.267], [3.17, 4.055, 22.508], [1.727, 7.553, 20.987], [4.318, 5.803, 22.074], [2.888, 4.231, 17.011], [6.903, 5.3, 16.757], [1.326, 9.088, 16.738], [9.566, 5.805, 22.09], [5.568, 5.804, 20.49], [5.61, 0.553, 22.456], [0.408, 2.448, 18.396], [1.594, 4.141, 18.863], [8.418, 7.556, 22.517], [4.135, 6.089, 17.173], [8.421, 0.562, 22.516], [1.116, 0.505, 18.771], [8.419, 4.054, 22.512], [4.316, 9.301, 22.08], [0.13, 9.097, 18.342], [0.317, 9.298, 20.505], [8.569, 9.724, 14.977], [8.211, 3.806, 17.19], [9.241, 6.924, 14.984], [0.361, 4.057, 22.455], [6.442, 7.587, 18.729], [9.525, 7.319, 17.807], [3.571, 7.749, 15.016], [2.845, 9.302, 20.693], [1.464, 7.486, 18.856], [4.084, 0.414, 15.153], [2.682, 7.528, 16.711], [8.097, 2.306, 20.693], [0.361, 0.555, 22.455], [6.983, 7.555, 20.983], [9.56, 4.135, 18.651], [3.169, 7.553, 22.507], [9.568, 9.305, 22.092], [5.729, 5.676, 18.296], [8.096, 9.307, 20.706], [2.842, 5.804, 20.691], [8.074, 0.721, 16.278], [0.324, 2.304, 20.499], [4.335, 0.739, 18.333], [4.018, 8.884, 17.37], [0.316, 5.808, 20.503], [2.848, 2.302, 20.698], [5.61, 4.06, 22.455], [5.615, 2.236, 18.455], [3.17, 0.551, 22.511], [5.631, 9.504, 18.37], [1.823, 2.47, 16.949], [6.138, 3.543, 14.166], [4.508, 6.015, 12.888], [6.984, 0.556, 20.988], [4.425, 3.844, 18.243], [8.095, 5.806, 20.702], [5.609, 7.55, 22.451], [8.242, 8.115, 16.112], [6.981, 4.057, 20.983], [5.063, 9.09, 15.029], [4.316, 2.304, 22.087], [6.841, 0.574, 18.944], [5.57, 2.31, 20.504], [6.898, 3.992, 18.91], [0.36, 7.556, 22.465], [5.57, 9.3, 20.498], [1.732, 4.053, 20.982], [1.733, 0.552, 20.984], [4.314, 2.239, 13.825], [9.164, 10.161, 12.766], [3.717, 3.922, 15.3], [5.322, 5.611, 14.77], [2.882, 7.923, 11.847], [2.708, 0.395, 16.878], [6.415, 7.596, 15.469], [8.998, 9.753, 17.463], [1.577, 5.8, 16.782], [7.551, 2.538, 12.267]]}, "run_times": ["melt and quench of 2 cells with the learned potential PET-MAD, 64 runs (154 atoms): 1,886 to 5,614 s each on 4 vCPUs (AMD EPYC, Intel Xeon).", "r²SCAN relaxation in VASP, 127 runs (154 atoms): 874 to 3,984 s each on 16 vCPUs (AMD EPYC, Intel Xeon).", "HSE06 single point in VASP, 4 runs (154 atoms): 1,485 to 1,872 s each on 16 vCPUs (AMD EPYC, Intel Xeon)."]}